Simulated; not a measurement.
{"formula": "InGeTe2", "space_group": "R-3m", "property": "surface energy and work function", "of": {"face": "(1 0 -1 1)", "termination": "half a plane of Ge, with Te at 0.93 Å beneath it as cut"}, "method": {"name": "r²SCAN+rVV10 on a slab", "program": "dft", "known_error": "In our r²SCAN tests, work functions were 0.2 eV too low on average and up to 0.7 (37 faces of 16 crystals), and five elements' mean surface energies within 21% of measurement; compounds' are untested."}, "notes": ["The surface stress is rough: in our test on one face of a metal, it went from 0.8 to 1.9 N/m with the mesh and the thickness.", "The cut leaves half of one plane on each side, and a face that ends in a whole plane can have very different values.", "The cut breaks 9.8 Ge–Te (2.98 Å) and 6.6 In–Te (3.08 Å) bonds per nm², for the two new faces together.", "The slab is bare and stoichiometric. A learned potential (PET-OMat) chose its cut and starting positions, from which r²SCAN+rVV10 relaxed it. A reconstruction may have been missed, and no other thickness was tried.", "The values leave out spin–orbit coupling."], "values": {"surface_energy_J_per_m2": 0.43, "work_function_eV": 4.44, "tensile_surface_stress_averaged_over_directions_N_per_m": 0.7, "outer_atoms_move_out_from_slab_middle_A": {"Ge": -0.19}}, "structure": {"cell": {"a": 4.283, "c": 21.024}, "sites": [["In", "3a", 0, 0, 0], ["Ge", "3b", 0, 0, 0.5], ["Te", "6c", 0, 0, 0.2459]], "relaxed_in": "r²SCAN+rVV10", "starting_structure": "a calculated one from the Materials Project", "slab": {"atoms": 32, "thickness_A": 14.6, "surface_cell": {"a": 4.28, "b": 14.23, "gamma": 90.0}}}, "ground_state": {"method": "r²SCAN+rVV10", "program": "dft", "energy_above_hull_meV_per_atom": 91, "magnetic_order": "none"}, "notes_on_the_results": {"notes": ["Another cut of this face gives 0.43 J/m², as the mean of its two sides.", "Another cut of this face gives 0.41 J/m²."]}, "run_times": {"this_property": ["The learned potential PET-OMat, first guess at the structure, which DFT may not use (4 atoms): 8 s on 4 vCPUs (AMD EPYC).", "The learned potential PET-OMat, screening and relaxations of candidate slabs, 3 runs (at most 112 atoms): from 28 s (1 face) to 3.0 min (13 faces) on 16 vCPUs (AMD EPYC), summing to 4.1 min.", "r²SCAN+rVV10 relaxation in a fixed cell (20 atoms, 45 k-points, cell with vacuum, 5 steps): 3.4 min on 4 vCPUs (Intel Xeon Platinum 8488C).", "r²SCAN+rVV10 relaxation in a fixed cell, 3 runs (16 atoms, 45 k-points, cell with vacuum): from 15 s (5 steps) to 55 s (6 steps) on 16 vCPUs, summing to 2.0 min.", "r²SCAN+rVV10 single point (20 atoms, 91 k-points, cell with vacuum): 3 s on one H100 GPU.", "r²SCAN+rVV10 single point, 4 runs: from 14 s to 35 s (both of those: 16 atoms, 104 k-points, cell with vacuum) on 16 vCPUs (AMD EPYC), summing to 85 s.", "r²SCAN+rVV10 single point (4 atoms, 1,872 k-points): 43 s on 4 vCPUs (Intel Xeon).", "r²SCAN+rVV10 single point, 3 runs: from 52 s (8 atoms, 936 k-points) to 2.6 min (32 atoms, 52 k-points, cell with vacuum) on 4 vCPUs, summing to 4.4 min.", "r²SCAN+rVV10 single point, 2 runs: 37 s (8 atoms, 1,008 k-points) and 46 s (32 atoms, 56 k-points, cell with vacuum) on 16 vCPUs (AMD EPYC).", "r²SCAN+rVV10 single point with band energies (16 atoms, 104 k-points, bands at 26 k-points, cell with vacuum): 18 s on 16 vCPUs (AMD EPYC).", "r²SCAN+rVV10 relaxation in a fixed cell, 2 runs (32 atoms, cell with vacuum): 36 s (25 k-points, 5 steps) and 61 s (27 k-points, 6 steps) on 16 vCPUs (AMD EPYC).", "Together these used 3.5 vCPU-hours and 3 s of an H100.", "These runs were for 6 cuts of its faces together."]}}